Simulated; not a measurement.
{"formula": "Hf2Cr3Al", "space_group": "R-3m", "property": "magnetic ground state among collinear orders", "method": {"name": "r²SCAN", "program": "dft", "known_error": "On metals of V to Ni other than oxides and halides in our tests, it told rightly whether a magnet has a net moment or is an antiferromagnet in 82 of 96, made strong magnets' net moments 14% too large on average, and gave moments to 13 of 22 that have no magnetic order. Its competing phases and elements may have used any of our builds. Put on one zero, their energies agreed within 0.13 meV per atom in nine of ten, but about one magnetic run in fifty ended in another state."}, "notes": ["The moments are spins alone, and a site's is that within a sphere whose radius is about 0.4 of its atom's shortest bond.", "The values with spin–orbit coupling rest on a further run, with no atom moved and the spins started along c. All the others leave it out.", "r²SCAN puts the magnetic metals Cr, Fe and Co too low in energy beside many of their compounds, so one that has been made can seem unstable, most of all where that element is among its competing phases.", "Plain r²SCAN's moments in the antiferromagnetic metals that we tested were about right where the measured ones are large, but 1 to 2 μB too high where those are about 2 μB or less. Plain r²SCAN also gives moments, small or large, to many metals that have no magnetic order.", "r²SCAN's large moments on Cr made several metals' volumes over 5% too large in our tests."], "caution": "Some of these results are doubtful; see the notes after them.", "values": {"magnetic_order": "antiferromagnetic", "kind_of_order_is_decided_in_this_method": true, "net_moment_μB_per_formula_unit": 0.0, "site_moments_μB": {"Hf": [0.03, -0.03], "Cr": [2.69, -2.69, 2.62, -2.62]}, "with_spin_orbit": {"sizes_of_spin_moments_μB": {"Cr": 2.67}}, "without_it_on_the_same_k_points": {"sizes_of_spin_moments_μB": {"Cr": 2.67}}, "list_of_orders": [{"order": "the ground state's order (spins opposed in 2/3 of the Cr–Cr pairs at 2.60 Å, 1/3 at 4.50 Å and 1/3 at 4.56 Å)", "energy_meV_per_magnetic_atom": -356}, {"order": "spins opposed in 2/3 of the Cr–Cr pairs at 2.60 Å, 1/3 at 4.50 Å and 2/3 at 4.56 Å", "energy_meV_per_magnetic_atom": -336}, {"order": "spins opposed in 2/3 of the Cr–Cr pairs at 2.60 Å, 2/3 at 4.50 Å and 1/3 at 4.56 Å", "energy_meV_per_magnetic_atom": -331}, {"order": "spins opposed in 2/3 of the Cr–Cr pairs at 2.60 Å, 2/3 at 4.50 Å and 2/3 at 4.56 Å", "energy_meV_per_magnetic_atom": -291}, {"order": "parallel spins on Cr with Hf opposed", "energy_meV_per_magnetic_atom": 0}]}, "structure": {"cell": {"a": 5.195, "c": 12.933}, "sites": [["Hf", "6c", 0, 0, 0.3787], ["Cr", "9d", 0.5, 0, 0.5], ["Al", "3a", 0, 0, 0]], "relaxed_in": "r²SCAN", "starting_structure": "a calculated one from the Alexandria database"}, "ground_state": {"method": "r²SCAN", "program": "dft", "energy_above_hull_meV_per_atom": 115}, "notes_on_the_results": {"notes": ["By their coarse meshes of k-points, the list's energies can be several meV off.", "Spins are opposed in 2/3 of the Cr–Cr pairs at 2.60 Å. The spins form (110) layers 1.3 Å apart, two up and two down.", "This is the lowest state found from 21 collinear starts. The list's distances and energies, per Cr, are from rougher runs with fewer k-points, on one structure close to the final one. With the two compared states relaxed and with the full k-points, this state lies 122 meV per Cr below the state without moments.", "By our own fit to the orders' energies, the Cr–Cr pairs at 2.60 Å favour opposed spins, yet this order has 1/3 of them parallel. So a non-collinear order, which this search leaves out, may be lower.", "In its magnetic order, a distortion strains the crystal by up to 1.8% and shifts atoms by up to 0.08 Å, which is averaged out in the structure that is given."]}}